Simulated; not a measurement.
{"formula": "Ba14Sn3As12", "space_group": "R3", "property": "electric field gradients and quadrupole couplings", "method": {"name": "r²SCAN+rVV10", "program": "dft", "known_error": "In our tests on 74 crystals, 83 quadrupole couplings of various elements lay typically 10% from the measured ones, and within 25% four times in five, though small ones can be far off."}, "notes": ["The gradients are for atoms at rest. Vzz is the tensor's principal value of largest size. A coupling is the size of eQVzz/h, for the isotope's tabulated quadrupole moment Q (Stone, IAEA, INDC(NDS)-0833, 2021). A site's number counts its element's sites in the structure's order.", "Spin–orbit coupling is left out, which can move the gradients at and beside Sn. In our tests it moved some heavy elements' by next to nothing, and Bi's in Bi₂Se₃ by over half.", "The remaining notes are on the crystal's structure and ground state.", "The gap in r²SCAN+rVV10 is typically 20 to 30% too narrow, by our tests."], "caution": "Some of these results are doubtful; see the notes after them.", "structure": {"cell": {"a": 13.644, "c": 18.147}, "sites": [["Ba", "3a", 0, 0, 0], ["Ba", "3a", 0, 0, 0.2127], ["Ba", "9b", 0.04, 0.4406, 0.825], ["Ba", "9b", 0.0485, 0.5983, 0.0879], ["Ba", "9b", 0.0472, 0.5978, 0.5833], ["Ba", "9b", 0.0669, 0.2551, 0.6778], ["Sn", "3a", 0, 0, 0.3987], ["Sn", "3a", 0, 0, 0.5584], ["Sn", "3a", 0, 0, 0.7961], ["As", "9b", 0.1592, 0.7087, 0.7682], ["As", "9b", 0.1731, 0.4628, 0.5254], ["As", "9b", 0.1721, 0.7137, 0.2587], ["As", "9b", 0.1726, 0.4686, 0.0099]], "relaxed_in": "r²SCAN+rVV10", "starting_structure": "a guess, made by putting other elements into another crystal's structure, and relaxing or resizing it with learned potentials"}, "values": {"sites": {"Ba1": {"Vzz_1e21_V_per_m2": -3.73, "asymmetry": 0.0, "isotope": "137Ba", "quadrupole_coupling_size_MHz": 21.3, "highest_NQR_line_MHz": 10.6}, "Ba2": {"Vzz_1e21_V_per_m2": -6.51, "asymmetry": 0.0, "isotope": "137Ba", "quadrupole_coupling_size_MHz": 37.1, "highest_NQR_line_MHz": 18.6}, "Ba3": {"Vzz_1e21_V_per_m2": 7.7, "asymmetry": 0.76, "isotope": "137Ba", "quadrupole_coupling_size_MHz": 44.0, "highest_NQR_line_MHz": 24.0}, "Ba4": {"Vzz_1e21_V_per_m2": -7.55, "asymmetry": 0.82, "isotope": "137Ba", "quadrupole_coupling_size_MHz": 43.1, "highest_NQR_line_MHz": 23.8}, "Ba5": {"Vzz_1e21_V_per_m2": -5.73, "asymmetry": 0.5, "isotope": "137Ba", "quadrupole_coupling_size_MHz": 32.7, "highest_NQR_line_MHz": 17.0}, "Ba6": {"Vzz_1e21_V_per_m2": -8.97, "asymmetry": 0.71, "isotope": "137Ba", "quadrupole_coupling_size_MHz": 51.2, "highest_NQR_line_MHz": 27.6}, "Sn1": {"Vzz_1e21_V_per_m2": -6.32, "asymmetry": 0.0}, "Sn2": {"Vzz_1e21_V_per_m2": 3.13, "asymmetry": 0.0}, "Sn3": {"Vzz_1e21_V_per_m2": -12.1, "asymmetry": 0.0}, "As1": {"Vzz_1e21_V_per_m2": 2.91, "asymmetry": 0.88, "Vzz_axis": "at 70° to its shortest bond (to Ba)", "isotope": "75As", "quadrupole_coupling_size_MHz": 21.9, "highest_NQR_line_MHz": 12.3}, "As2": {"Vzz_1e21_V_per_m2": 17.4, "asymmetry": 0.35, "Vzz_axis": "towards a neighbouring Sn", "isotope": "75As", "quadrupole_coupling_size_MHz": 131, "highest_NQR_line_MHz": 66.7}, "As3": {"Vzz_1e21_V_per_m2": 23.8, "asymmetry": 0.22, "Vzz_axis": "towards a neighbouring Sn", "isotope": "75As", "quadrupole_coupling_size_MHz": 179, "highest_NQR_line_MHz": 90.0}, "As4": {"Vzz_1e21_V_per_m2": 23.6, "asymmetry": 0.14, "Vzz_axis": "towards a neighbouring Sn", "isotope": "75As", "quadrupole_coupling_size_MHz": 178, "highest_NQR_line_MHz": 89.1}}}, "ground_state": {"method": "r²SCAN+rVV10", "program": "dft", "energy_above_hull_meV_per_atom": 0, "magnetic_order": "none"}, "notes_on_the_results": {"notes": ["By Löwdin's projections, As2's p orbital along the axis of Vzz holds 1.13 electrons, and the two across it 1.40 each on average; As3's p orbital along the axis of Vzz holds 1.07 electrons, and the two across it 1.43 each on average; As4's p orbital along the axis of Vzz holds 1.05 electrons, and the two across it 1.43 each on average. These counts move charge from anions to cations, so they compare only between sites with like neighbours, and to about 0.03 electron. In our tests such counts followed large changes of a gradient, but not always those of about 10%.", "Where the asymmetry is near 1, Vzz's sign and axis say little."]}, "run_times": {"this_property": ["r²SCAN+rVV10 single point with electric field gradients (29 atoms, 50 k-points): 35 s on 16 vCPUs (AMD EPYC).", "r²SCAN+rVV10 single point (29 atoms, 50 k-points): 51 s on 16 vCPUs (AMD EPYC).", "Together these used 23 vCPU-minutes."]}}